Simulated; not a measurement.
{"formula": "InAs", "space_group": "F-43m", "property": "point defect", "of": {"defect": "interstitial Mg"}, "method": {"name": "HSE06 supercell at one k-point, with the atoms relaxed from where r²SCAN+rVV10 left them after a search in PBEsol, and corrected for its size, with r²SCAN+rVV10's changes of energy in a larger supercell of 128 atoms", "program": "VASP 6.6.1, with our DFT code for the band gap and the permittivities, and pydefect 0.10.1 for the correction", "known_error": "This sort of defect wasn't checked systematically, but donors' levels deeper than 0.1 eV were 0.3 eV from measured ones on average, and anion vacancies' 0.5 eV; those tests had no larger supercell and no relaxation in the hybrid. This method failed a later check on impurities in Ge, which was that check's only host with a gap under 1 eV. It missed 9 of 19 measured levels, and we allowed at most a fifth. With each missed one put at a band edge, it was off by 31% of the gap on average, and a guess of mid-gap by 24%. That leaves out 11 more, which it hadn't settled or hadn't been run for."}, "notes": ["Charges from +2 to 0 were calculated, in a supercell of 54 atoms whose images lie 12.9 Å apart. There, at one mean-value k-point, away from Γ, VASP relaxed nine defect structures with PBEsol, and then, with r²SCAN+rVV10, the best at each charge that the defect held. A relaxation stops, often at its first step in the second functional, once it is predicted to gain under 4 meV more in the first or 8 meV in the second, and that gain is counted. One that runs out of steps may have up to 50 meV left. The size correction (after Kumagai and Oba) uses a static permittivity of 14.9, from our DFT code's perturbation theory with r²SCAN. That functional gives this crystal a direct gap of only 0.15 eV, so the permittivity is a rough one, from a coarse k-mesh that avoids the points of high symmetry.", "VASP then relaxed the perfect cell and four of the defect's structures in HSE06, on the same lattice but without dispersion forces. The perfect cell's atoms hardly moved. The valence-band top is the perfect cell's highest level, moved by r²SCAN's step from its k-point to the true top, and the gap of 0.4 eV is HSE06's by our DFT code.", "A shallow level's depth isn't the hybrid's own, since the model takes its mass and permittivity from the study in r²SCAN."], "caution": "Some of these results are doubtful; see the notes after them.", "values": {"host_band_gap_eV": 0.43, "stable_charges": [2, 1, 0], "further_charges_may_be_stable": true, "transition_levels": [{"charges": "+2/+1", "above_valence_band_eV": 0.41, "below_conduction_band_eV": 0.01, "kind": "shallow donor"}, {"charges": "+1/0", "above_valence_band_eV": 0.43, "below_conduction_band_eV": 0.0, "kind": "shallow donor"}]}, "structure": {"cell": {"a": 6.082}, "sites": [["In", "4a", 0, 0, 0], ["As", "4c", 0.25, 0.25, 0.25]], "relaxed_in": "r²SCAN+rVV10", "starting_structure": "a measured one from the Crystallography Open Database"}, "ground_state": {"method": "r²SCAN+rVV10", "program": "our DFT code", "energy_above_hull_meV_per_atom": 0, "magnetic_order": "none"}, "notes_on_the_results": {"notes": ["With r²SCAN+rVV10, VASP also relaxed the states that are stable or nearly so in a larger supercell, of 128 atoms whose images lie 17.2 Å apart, and corrected them likewise. That changed their energies by −0.02 eV at +2. HSE06 wasn't run in that cell, and its energies at those charges are given the same changes.", "As the Fermi level rises through the gap, the defect's charge goes from +2 to +1, then 0. (+2/+1) is shallow: no deeper state of its electron was found, and a hydrogen-like model with a calculated band mass of 0.046 free-electron masses binds it by roughly 0.011 eV. (+1/0) is shallow: no deeper state of its electron was found, and a hydrogen-like model with a calculated band mass of 0.046 free-electron masses binds it by under 0.01 eV. No negative state was found to be stable in the gap.", "Counting from the valence-band top, the study from r²SCAN+rVV10's energies, in the same gap, has (+2/+1) shallow, about 0.011 eV from the conduction-band bottom by a hydrogen-like model; (+1/0) shallow, under 0.01 eV from the conduction-band bottom by a hydrogen-like model.", "At a charge of +2, it has 4 As at 2.62 to 2.65 Å and 6 In at 3.17 Å.", "The defect's own relaxation in HSE06 gained 0.00 eV at +2, 0.01 eV at +1 and 0.01 eV at 0.", "No run was made at a negative charge, since the search stops where PBEsol shows no level of the defect's own for more electrons, so such a state isn't ruled out.", "These further numbers aren't settled. Another state at a charge of +1 isn't counted, since some of the charge is in a band. If it is counted, then by HSE06's own states, at +2, +1 and 0, (+2/+1) lies 1.00 eV inside the conduction band. The energy of so spread an electron depends on the cell. At its one k-point, the perfect crystal's lowest empty level lies 1.58 eV above the conduction-band bottom, and the electron gains up to 0.09 eV by exchange with itself.", "Only its likeliest places were calculated, so a lower one may have been missed. With so narrow a gap in r²SCAN the bands are far from parabolic, so the band mass is rough, and so is a shallow level's depth. Only the nearest neighbours are listed, so longer bonds may be left out.", "The functionals r²SCAN+rVV10 and HSE06 agree that this defect can turn positive (a donor level), and that it is stable at a charge of +2, +1 and 0. A level counts here however deep it is, and needn't dope the crystal. Further charges may be stable in each. Of the levels that can be compared, (+1/0) differs most: r²SCAN+rVV10 and HSE06 make it shallow by the same hydrogen-like model, and differ by 2% of the gap. These results aren't independent: the hybrid starts from r²SCAN+rVV10's structures and spins and tries no other charge, and r²SCAN+rVV10 takes HSE06's band edges. The defect wasn't calculated in DD-RSH-CAM.", "Across a series of dopants between the atoms in this crystal, r²SCAN+rVV10 and HSE06 only partly agree on the trend of the levels that both give as values. Among 6 dopants, 15 pairs of those levels have the same charges and lie at least 5% of the gap apart in some functional, and both put 11 of these pairs in the same order. That leaves out any level that one of them doesn't settle, on which they may agree less. On whether a dopant can turn positive, negative, both or neither anywhere in the gap, they agree for 11 of the 11 whose stable charges both give. DD-RSH-CAM has too few of those levels to be compared.", "The remaining notes are on the crystal's structure and ground state.", "In r²SCAN+rVV10, a gap as narrow as this crystal's is often half the real one, or less."]}, "run_times": {"this_property": ["Our DFT code, r²SCAN single point, 2 runs (2 atoms): 2 s (6×6×6 k-mesh) and 6 s (9×9×9 k-mesh) on 4 vCPUs (AMD EPYC 9R45).", "Our DFT code, r²SCAN single point with band energies, 4 runs (2 atoms, 7×7×7 k-mesh): from 3 s (bands at 2 k-points) to 5 s (bands at 4 k-points) on 4 vCPUs, summing to 16 s.", "Our DFT code, HSE06 single point with band energies, 2 runs (2 atoms, 7×7×7 k-mesh): 5 s (bands at 1 k-point) and 17 s (bands at 2 k-points) on 16 vCPUs (AMD EPYC).", "Our DFT code, r²SCAN DFPT permittivity and Born charges with their ground state (2 atoms, 5×5×5 k-mesh): 16 s on 4 vCPUs (Intel Xeon Platinum 8488C).", "Our DFT code, r²SCAN DFPT Γ-point phonons with their ground state (2 atoms, 5×5×5 k-mesh): 31 s on 4 vCPUs (Intel Xeon Platinum 8259CL).", "pydefect, finite-size charge corrections, 12 runs: 2 to 4 s each on 4 vCPUs (AMD EPYC), summing to 34 s.", "Its runs, timed or not, include those on the perfect crystal, and the semilocal search for the defect's structures."]}}